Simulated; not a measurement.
{"formula": "Cu4OF6", "space_group": "P4_2/nmc", "property": "relaxed structure and formation energy", "method": {"name": "r²SCAN+U (U = 3 eV on Cu)", "program": "dft", "known_error": "On oxides, oxysalts and halides of mono- and divalent Cu in our tests, each left out of the fit of its elements' energies, it missed measured formation enthalpies by 0.02 eV per atom on average. Its competing phases and elements may have used any of our builds. Put on one zero, their energies agreed within 0.13 meV per atom in nine of ten, but about one magnetic run in fifty ended in another state."}, "notes": ["A learned potential took the relaxation's first steps, and DFT finished it. No distortion of lower symmetry was looked for, except any that an order of spins or orbitals brings, so the crystal may be unstable against one.", "The hull is built from a list of measured and predicted phases of these elements, in the same method. Most of those were relaxed by a learned potential and then loosely by DFT, which in a few left the potential's cell as it was.", "The energies of the metals with a U, and of O₂, F₂ and Cl₂, each have a shift that is fitted to measured formation enthalpies.", "A label such as F1 counts that element's sites, in the structure's order.", "The formation energy is relative to Cu's fitted energy, O₂'s fitted energy and F₂'s fitted energy.", "The relaxed crystal is itself among the listed phases, one from the Materials Project.", "Its gap is called direct or indirect in the zone of the magnetic cell, which is twice as large as the crystal's primitive cell and folds its bands.", "In our tests on five chlorides and bromides, the gap in r²SCAN with a U was up to 1.5 eV too narrow. We have tested no fluoride, whose gap may be several eV too narrow.", "r²SCAN+U can choose the wrong magnetic order, or give one to a crystal that really has none."], "caution": "Some of these results are doubtful; see the notes after them.", "values": {"formation_energy_eV_per_atom": -1.645, "energy_above_hull_meV_per_atom": 43, "band_gap_eV": 2.64, "gap_is_direct": true, "least_direct_gap_eV": 2.64, "density_g_per_cm3": 5.47, "volume_Å3_per_atom": 10.6, "magnetic_order": "antiferromagnetic", "kind_of_order_is_decided_in_this_method": true, "net_moment_μB_per_formula_unit": 0.0, "dimensions_of_bonding": 3, "is_polar": false, "nearest_neighbours_Å": {"Cu–F": 1.87, "Cu–O": 1.91}, "neighbours": {"Cu": "6 F (1 at 1.87, 4 at 2.17 to 2.18 and 1 at 2.49 Å) and 1 O at 1.91 Å", "O": "4 Cu at 1.91 Å", "F1": "4 Cu (2 at 1.87 and 2 at 2.49 Å, the nearest two 133° apart)", "F2": "4 Cu (2 at 2.17 and 2 at 2.18 Å)"}, "shortest_distances_of_other_pairs_Å": {"Cu–Cu": 3.0}, "lowest_mixture_of_other_formulas": [{"formula": "CuF2", "space_group": "P2_1/c", "share_of_atoms": 0.545, "formation_energy_eV_per_atom": -1.878, "structure_is_from": "the Materials Project"}, {"formula": "Cu2OF2", "space_group": "C2/c", "share_of_atoms": 0.455, "formation_energy_eV_per_atom": -1.458, "structure_is_from": "our own calculations"}], "energy_above_that_mixture_meV_per_atom": 43}, "structure": {"origin_choice": 2, "cell": {"a": 6.766, "c": 5.096}, "sites": [["Cu", "8g", 0.25, 0.5037, 0.0683], ["O", "2a", 0.75, 0.25, 0.75], ["F", "4d", 0.25, 0.25, 0.4225], ["F", "8f", 0.5378, 0.4622, 0.25]], "relaxed_in": "r²SCAN+U (U = 3 eV on Cu)", "before_relaxation": {"source": "a calculated one from the Materials Project", "space_group": "P4_2/nmc", "origin_choice": 2, "cell": {"a": 6.866, "c": 5.142}, "sites": [["Cu", "8g", 0.25, 0.5062, 0.0646], ["O", "2a", 0.75, 0.25, 0.75], ["F", "4d", 0.25, 0.25, 0.4248], ["F", "8f", 0.5391, 0.4609, 0.25]]}}, "notes_on_the_results": {"notes": ["Through its 1 O and 6 F, Cu shares edges with 9 Cu, and corners with 3 Cu.", "Learned potentials relaxed some other structures of this formula and put them higher, and DFT didn't calculate them, so one may still be lower. The nearest is in space group Cc, and is estimated to lie about 30 meV per atom higher.", "Occupations of the d shells' natural orbitals, out of 1 for each spin, with U = 3 eV on Cu: Cu, majority 1.00 × 4, 0.99 and minority 1.00 × 3, 0.99, 0.23.", "The electrons with a U may settle in several states, and this is the lowest that a search found in this cell."]}, "run_times": {"relaxation_and_ground_state": ["The learned potential PET-MAD, first guess at the structure, which DFT may not use (22 atoms): 18 s on 4 vCPUs (AMD EPYC).", "r²SCAN+U single point, 38 runs: from 7 s (22 atoms, 24 k-points, light settings) to 32 s (44 atoms, 12 k-points, spin-polarised, light settings) on 4 vCPUs (AMD EPYC), summing to 14 min.", "r²SCAN+U single point, 5 runs (spin-polarised): from 10 s (44 atoms, 18 k-points, light settings) to 26 s (44 atoms, 96 k-points) on 16 vCPUs (AMD EPYC), summing to 78 s.", "r²SCAN+U search for the lowest filling of the orbitals, 2 runs (spin-polarised, light settings): 43 s (44 atoms, 2×2×2 k-mesh) and 5.4 min (22 atoms, 3×3×3 k-mesh) on 4 vCPUs (AMD EPYC).", "r²SCAN+U relaxation, 2 runs (spin-polarised, 5 steps): 13 s (22 atoms, 48 k-points) and 51 s (44 atoms, 96 k-points) on 16 vCPUs (AMD EPYC).", "r²SCAN+U single point with band energies, 3 runs (44 atoms, 96 k-points, spin-polarised): from 35 s (bands at 6 k-points) to 52 s (bands at 44 k-points) on 16 vCPUs (AMD EPYC), summing to 2.3 min.", "Together these used 2.6 vCPU-hours."]}}